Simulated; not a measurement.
{"formula": "Ba6RhO2", "space_group": "C2/m", "property": "magnetic ground state among collinear orders", "method": {"name": "r²SCAN+rVV10", "program": "dft", "known_error": "On metals with no moment on V to Ni or in an f shell in our tests, it told rightly whether a magnet has a net moment or is an antiferromagnet in 4 of 7, gave moments to 7 of 18 that have no magnetic order, and made weak magnets' moments several times too large. Its competing phases and elements may have used any of our builds. Put on one zero, their energies agreed within 0.13 meV per atom in nine of ten, but about one magnetic run in fifty ended in another state."}, "notes": ["The moments are spins alone, and a site's is that within a sphere whose radius is about 0.4 of its atom's shortest bond."], "values": {"magnetic_order": "antiferromagnetic", "kind_of_order_is_decided_in_this_method": true, "net_moment_μB_per_formula_unit": 0.0, "site_moments_μB": {"Rh": [0.04, -0.04]}}, "structure": {"cell": {"a": 14.506, "b": 4.355, "c": 12.163, "beta": 95.23}, "sites": [["Ba", "4i", 0.1115, 0, 0.2422], ["Ba", "4i", 0.1738, 0, 0.5852], ["Ba", "4i", 0.3769, 0, 0.0725], ["Rh", "2a", 0, 0, 0], ["O", "4i", 0.2324, 0, 0.3961]], "relaxed_in": "r²SCAN+rVV10", "starting_structure": "a calculated one from the Alexandria database"}, "ground_state": {"method": "r²SCAN+rVV10", "program": "dft", "energy_above_hull_meV_per_atom": null}, "notes_on_the_results": {"notes": ["The spin density's absolute value adds up to 2.24 μB per formula unit, and the moments within atomic spheres, without their signs, to 0.06. Before it's relaxed, this state lies 15.6 meV per atom below the one without spin. Another pattern of the spins is too close in energy to rank, so the pattern is in doubt, and with it the bands near the Fermi level. DFT often gives a metal weak moments that the real one lacks, so this one's may not be real.", "This is the lowest state found from 14 collinear starts. The lowest ferrimagnetic state lies 5.2 meV per atom above this one, with the full k-points and before either is relaxed.", "The energy above the hull has no value, since the competing phases weren't searched for spins that no one atom holds, which could lower them too. The crystal's state without spin lies at least 99 meV per atom above the hull, by our list of measured and predicted phases in the same method, and perhaps much more."]}}